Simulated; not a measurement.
{"step": "SiH2I* → SiHI* + H*", "face": "Mo₃Si(110)", "about": "Part of a network of reactions for the thermal atomic layer deposition of Mo3Si on itself. The slab was cut from the crystal at rev-vdW-DF2's lattice (a = 4.891 Å), and is 6.7 Å thick, with its lowest 44% of atoms held and Si outermost. In rev-vdW-DF2 it had the lowest surface energy of 15 endings of 5 low-index faces that aren't polar, each in its smallest cell, at chemical potentials midway between those of the film's equilibria with its two neighbouring solids. In rev-vdW-DF2's tests of this slab with Cl, CO and an adatom, a finer k-mesh than the energies' moved an energy of adsorption by up to 0.008 eV (0.5%), a wider cell (where the site was the same) by 0.005 eV (0.3%), and more held layers by 0.05 eV (3.1%), where the percentages are of those energies' mean size.", "method": "Plane-wave PAW DFT in our DFT code. rev-vdW-DF2 made the structures and vibrations, from starts that learned potentials proposed, and r²SCAN+rVV10, optB88-vdW and RPBE are single points on those structures. optB88-vdW is close kin to rev-vdW-DF2, so their agreement shows little, and RPBE has no dispersion, so it binds large fragments too weakly. A star marks what is adsorbed. Each fragment is alone in its cell on a clean face, where a film that grows is crowded and rough. Energies are electronic, with no zero-point energy unless they say so. The slab is Mo48Si24, with its lowest 32 atoms held, in a cell of 1.35 nm² by 22.5 Å, with a dipole correction. Its k-mesh is 2×2 shifted for structures and 3×3 shifted for energies, which are extrapolated from a Gaussian smearing of 0.2 eV. Each energy had a search for lower electronic states. rev-vdW-DF2's also tested for a magnet, and the other methods have spin only where it found one. Wavenumbers are with the slab held still, so by the reduced mass the stretch of a bond to one of its atoms is too low, by up to about half where that atom is much the lighter. Reactants and products are each at their lowest found, and apart, from runs that aren't among those timed here. Atoms count as bonded within 1.22 times the sum of their covalent radii plus 0.1 Å, and hollows of different stacking aren't told apart.", "search": "The learned potential PET-MAD began 18 scans and 40 guesses with the bonds half made, and refined the lowest, which it also tried at 24 other places. Another learned potential climbed from 32 copies of the lowest tops. DFT tried 4 of the lowest paths, and a lower one may exist. Moves between sites and conformers are taken to be faster than the step. One calculator jumped between all these structures, which is the likely cause of any warning on its trajectory's energy.", "known_errors": ["Against 15 barriers of small molecules on Ru, Rh, Ir and NiAl, derived from measurements (three are those of functionals that match molecular beams, one of them RPBE), the mean absolute error was 0.41 eV (46% of the mean size) in rev-vdW-DF2, 0.50 (55%) in r²SCAN+rVV10, 0.35 (39%) in optB88-vdW and 0.16 (18%) in RPBE. On average rev-vdW-DF2 put the 7 from the gas 0.56 eV (77%) too low, the 5 splittings on the surface 0.29 eV (31%) too low and the 3 recombinations 0.28 eV (22%) too high. In rev-vdW-DF2, 29 differences between them of over 0.2 eV (0.87 on average) were 58% off, and 86% had the right sign. So rev-vdW-DF2 missed our pass mark (0.2 eV and 25%, with differences under 50% off and 85% right in sign). RPBE met it. Trends between faces are barely tested. No measured case had a halogen, a precursor or a large ligand, or was on Mo or a silicide.", "A random 162 steps were searched again on PET-MAD alone, about three times as hard and from another seed. In rev-vdW-DF2 its top was over 0.1 eV lower (about 14% of a typical barrier) in 24, and that much higher in 11. Only 10 of the lower ones were converged saddles that lead to the products, and those were at most 0.5 eV lower.", "As a test of the program alone, VASP made r²SCAN+rVV10 single points on the same structures for 1099 steps of smaller fragments without spin. Its barriers differed from our DFT code's by a mean 0.004 eV (0.6% of their mean size), and by at most 0.03."], "outcome": "The top is a saddle that was converged on DFT's forces, with a negative curvature along its mode. DFT relaxations from its two sides gave the structures before and after it. Those could stop at 0.05 eV/Å, so either may be a shelf and no true minimum.", "top_above_the_reactants_eV": {"r²SCAN+rVV10": 0.15, "optB88-vdW": 0.36, "RPBE": 0.29}, "reaction_energy_eV": {"rev-vdW-DF2": -0.01, "r²SCAN+rVV10": -0.07, "optB88-vdW": 0.11, "RPBE": 0.08, "range": "0.18 eV, of values near zero (0.18 eV without RPBE)", "signs": "differ"}, "rates": {"about": "By transition-state theory, at kT/h over the highest in free energy of the top and the two sides, with no tunnelling, diffusion or count of equivalent paths. Where two fragments meet, a constant is per site, and is to be multiplied by both coverages. The adsorbate's atoms vibrate harmonically on a rigid slab, with imaginary modes and those under 50 cm⁻¹ raised to that, which understates the entropy of what is loosely bound.", "°C": [200, 300, 400], "forward": {"rev-vdW-DF2_zero_point_change_to_the_top_eV": -0.07, "rev-vdW-DF2_prefactor_over_the_top_at_300_°C_per_s": "4.8e+12", "log10_rate_constant_per_s": {"rev-vdW-DF2": [10.7, 11.1, 11.4], "r²SCAN+rVV10": [11.8, 12.0, 12.1], "optB88-vdW": [9.5, 10.1, 10.5], "RPBE": [10.3, 10.8, 11.1], "range": [2.3, 1.9, 1.6], "range_without_RPBE": [2.3, 1.9, 1.6]}}, "backward": {"rev-vdW-DF2_zero_point_change_to_the_top_eV": -0.05, "rev-vdW-DF2_prefactor_over_the_top_at_300_°C_per_s": "9.9e+12", "log10_rate_constant_per_s": {"rev-vdW-DF2": [10.7, 11.2, 11.5], "r²SCAN+rVV10": [11.0, 11.4, 11.7], "optB88-vdW": [10.8, 11.2, 11.5], "RPBE": [11.3, 11.6, 11.9], "range": [0.6, 0.4, 0.4], "range_without_RPBE": [0.3, 0.2, 0.2]}}}, "in_rev-vdW-DF2": {"apart": {"SiH2I*": "Si to 1 Mo; I to 1 Mo", "H*": "H to 3 Mo", "SiHI*": "Si to 1 Mo and 1 Si; I to 1 Mo"}, "along_the_path": {"before": {"eV_against_the_top_on_the_structures_mesh": -0.06, "parting_Si1–H3_Å": 1.64, "bonded": "Si to 1 Mo and 1 Si; H to 1 Mo; I to 1 Mo"}, "top": {"eV_against_the_top_on_the_structures_mesh": 0.0, "parting_Si1–H3_Å": 2.01, "bonded": "Si to 2 Mo and 1 Si; H to 1 Mo; I to 1 Mo"}, "after": {"eV_against_the_top_on_the_structures_mesh": -0.04, "parting_Si1–H3_Å": 2.44, "bonded": "Si to 2 Mo and 1 Si; H to 1 Mo and 1 Si; I to 1 Mo"}}, "at_the_top": {"bonds_to_the_slab_Å": {"Si1–Si(s)": [2.32], "Si1–Mo(s)": [2.46, 3.19], "H3–Mo(s)": [1.79], "I4–Mo(s)": [2.99]}, "own_bonds_Å": {"Si1–H2": 1.49, "Si1–I4": 2.59}, "bader_charge_e": -0.36, "bader_charges_e": {"Si1": 0.97, "H2": -0.61, "H3": -0.3, "I4": -0.41}, "work_function_eV": {"clean": 4.7, "with_it": 4.54}, "d_band_centre_of_the_bonded_atoms_when_clean_eV": -0.28, "largest_move_of_a_slab_atom_Å": 0.17, "wavenumbers_cm-1": "431i 38 46 86 211 251 347 447 505 709 1615 2123", "structure_Å": "Si1 0.00 0.00 1.68; H2 -0.25 -0.65 3.01; H3 1.26 -1.48 1.14; I4 0.34 2.45 2.47; Mo(s) 0.90 -0.78 -0.46; Mo(s) 0.10 2.32 -0.51; Si(s) -1.64 0.07 0.04"}}, "run_times": ["a search for a fragment's poses with the learned potential PET-MAD (76 atoms): 168 s on 16 vCPUs (AMD EPYC).", "a search for a step's saddles with the learned potential PET-MAD (76 atoms): 1,131 s on 16 vCPUs (AMD EPYC).", "rev-vdW-DF2 search for a saddle and its ends in our DFT code, with the learned potential PET-MAD choosing the steps, 2 runs (76 atoms): 451 to 819 s each on 16 vCPUs (AMD EPYC).", "rev-vdW-DF2 relaxation of a slab in our DFT code (72 atoms): 31 s on 16 vCPUs (AMD EPYC).", "rev-vdW-DF2 single point on a slab in our DFT code, with a search for lower electronic states, 3 runs (72 to 76 atoms): 19 to 344 s each on 16 vCPUs (AMD EPYC).", "r²SCAN+rVV10 single point on a slab in our DFT code, with a search for lower electronic states, 2 runs (72 to 76 atoms): 95 to 196 s each on 16 vCPUs (AMD EPYC).", "optB88-vdW single point on a slab in our DFT code, with a search for lower electronic states, 2 runs (72 to 76 atoms): 30 to 68 s each on 16 vCPUs (AMD EPYC).", "RPBE single point on a slab in our DFT code, with a search for lower electronic states, 2 runs (72 to 76 atoms): 39 to 48 s each on 16 vCPUs (AMD EPYC).", "searches for saddles and their ends with a learned potential, and not DFT (76 atoms): 15 s on one shared H100.", "rev-vdW-DF2 force constants of an adsorbate by finite differences in our DFT code (76 atoms): 423 s on 16 vCPUs (AMD EPYC)."]}